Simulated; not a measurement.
{"formula": "Tb2Hf2O5S2", "space_group": "I4/mmm", "property": "effective masses", "method": {"name": "r²SCAN without spin–orbit coupling or phonons, as the bare bands' conductivity masses, averaged over each edge's carriers at 300 K", "program": "Our DFT code and BoltzTraP2 26.3.1", "known_error": "We have no test with 4f electrons in the core, and in our tests against HSE06 with spin–orbit coupling, r²SCAN's mean masses were 8% off for the electrons of 12 semiconductors and 13% off for the holes of nine, which were mostly too light."}, "notes": ["A carrier's mass is the harmonic mean over directions.", "The distance to the next band is the least at one k-point, among the states within 0.1 eV of the edge.", "Real 4f levels, which are left out, can lie within the gap, and then take the place of a band edge.", "Values are capped at 50 mₑ. A heavier mass is only rough, and the interpolation's noise can make it far too light.", "Coordinates of k are in the reciprocal axes of the conventional cell.", "The remaining notes are on the crystal's structure and ground state.", "Tb is calculated as trivalent, with its 4f electrons held in the core, so their moment and levels are left out. Its PAW file is pslibrary's, regenerated with an added f projector that was set by agreement with VASP.", "Tb's filled 4f level can really lie above the anions' bands, and narrow the gap greatly.", "The gap in r²SCAN is usually too narrow, unless a real 4f level lies inside it.", "The ground state's values with spin–orbit coupling are our DFT code's without it, plus the changes that VASP finds in r²SCAN, since our DFT code can't add it with our PAW files that hold 4f electrons in the core."], "structure": {"cell": {"a": 3.916, "c": 23.662}, "sites": [["Tb", "4e", 0, 0, 0.3281], ["Hf", "4e", 0, 0, 0.0821], ["O", "2a", 0, 0, 0], ["O", "8g", 0, 0.5, 0.1069], ["S", "4e", 0, 0, 0.2072]], "relaxed_in": "r²SCAN", "starting_structure": "a calculated one from the Alexandria database"}, "values": {"electron_mass_mₑ": 0.57, "electron_masses_by_direction_mₑ": {"in the ab plane": 0.38, "along c": 31}, "electron_density_of_states_mass_mₑ": 0.98, "effective_density_of_conduction_states_at_300_K_per_cm3": 2.4e+19, "conduction_bottom_at": "zone-boundary point k = (0, 0, 1)", "distance_to_the_next_conduction_band_eV": 0.18, "hole_mass_mₑ": 0.77, "hole_masses_by_direction_mₑ": {"in the ab plane": 0.51, "along c": "over 50"}, "hole_density_of_states_mass_mₑ": 2.5, "effective_density_of_valence_states_at_300_K_per_cm3": 9.9e+19, "valence_top_at": "Γ", "distance_to_the_next_valence_band_eV": 0.0}, "ground_state": {"method": "r²SCAN", "program": "our DFT code", "energy_above_hull_meV_per_atom": 11, "magnetic_order_without_4f_moments": "none"}, "notes_on_the_results": {"notes": ["The valence band comes within 0.02 eV of its top at the zone-boundary point k = (0, 0, 1) too.", "Holes, whose edge lies at Γ: 0.51 mₑ in the ab plane and over 3800 along c, with a harmonic mean of 0.77. Their band comes within 0.02 eV of that edge at the zone-boundary point k = (0, 0, 1), where the gap counts as direct. Their density-of-states mass, with all bands and valleys, is 2.50 mₑ. Two bands meet at the edge, to within 5 meV."]}, "run_times": {"this_property": ["Our DFT code, r²SCAN single point with band energies, 3 runs (11 atoms, 49 k-points): from 12 s (bands at 1 k-point) to 21 s (bands at 63 k-points) on 4 vCPUs (Intel Xeon), summing to 51 s.", "Our DFT code, r²SCAN single point with band energies, 4 runs (11 atoms, 49 k-points): from 11 s (bands at 151 k-points) to 23 s (bands at 320 k-points) on 16 vCPUs (Intel Xeon), summing to 64 s.", "BoltzTraP2, band interpolation and Boltzmann transport (11 atoms, 6 bands, 479 irreducible k-points): 13 s on 4 vCPUs (AMD EPYC).", "Together these used 21 vCPU-minutes."]}}